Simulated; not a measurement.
{"formula": "Cs2WS4", "space_group": "Pnma", "property": "surface energy and band edges", "of": {"face": "(1 0 1)", "termination": "2 S, with Cs at 0.34 Å beneath it as cut"}, "method": {"name": "r²SCAN+rVV10 on a slab, with HSE06 for the band edges that are marked so", "program": "dft", "known_error": "In our tests on ten faces, ionisation energies were on average 0.4 eV off in HSE06 and 0.8 in r²SCAN, and up to 1.1 and 1.7 too low (MgO), and seven faces' affinities 0.3 and 0.4 eV off on average, and up to 0.9 and 1.2; the surface energy is untested."}, "notes": ["The band edges are the crystal's own, and leave out the face's states in the gap.", "The cut parts a slightly buckled plane of atoms, and a face that ends in the whole plane can have very different values.", "The cut breaks 17.1 Cs–S (3.52 to 4.04 Å) bonds per nm², for the two new faces together.", "The slab is bare and stoichiometric. A learned potential (PET-OMat) chose its cut and starting positions, from which r²SCAN+rVV10 relaxed it, with its middle held. A reconstruction may have been missed.", "The values leave out spin–orbit coupling.", "The remaining notes are on the crystal's structure and ground state.", "The gap in r²SCAN+rVV10 is typically 20 to 30% too narrow, by our tests."], "structure": {"cell": {"a": 10.023, "b": 7.22, "c": 12.746}, "sites": [["Cs", "4c", 0.0371, 0.25, 0.1687], ["Cs", "4c", 0.3409, 0.25, 0.8964], ["W", "4c", 0.2512, 0.25, 0.5784], ["S", "4c", 0.2085, 0.25, 0.4098], ["S", "4c", 0.4677, 0.25, 0.6066], ["S", "8d", 0.1618, 0.0034, 0.6492]], "relaxed_in": "r²SCAN+rVV10", "starting_structure": "a measured one from the Crystallography Open Database", "slab": {"atoms": 84, "thickness_A": 23.6, "surface_cell": {"a": 7.22, "b": 16.22, "gamma": 90.0}}}, "values": {"surface_energy_J_per_m2": 0.27, "ionisation_energy_eV": 5.67, "electron_affinity_eV": 3.27, "ionisation_energy_hse06_eV": 6.01, "electron_affinity_hse06_eV": 3.01, "gap_at_face_eV": 1.91, "filled_surface_states_above_valence_top_eV": 0.49, "tensile_surface_stress_averaged_over_directions_N_per_m": 0.0, "outer_atoms_move_out_from_slab_middle_A": {"S": -0.06}}, "ground_state": {"method": "r²SCAN+rVV10", "program": "dft", "energy_above_hull_meV_per_atom": 0, "magnetic_order": "none"}, "notes_on_the_results": {"notes": ["Another cut of this face gives 0.28 J/m²."]}, "run_times": {"this_property": ["The learned potential PET-OMat, first guess at the structure, which DFT may not use (28 atoms): 10 s on 4 vCPUs (AMD EPYC).", "The learned potential PET-OMat, screening and relaxations of candidate slabs, 3 runs (at most 128 atoms): from 82 s (1 face) to 9.6 min (13 faces) on 16 vCPUs, summing to 13 min.", "r²SCAN+rVV10 relaxation in a fixed cell (28 atoms, 6 k-points, cell with vacuum, 6 steps): 95 s on 4 vCPUs (Intel Xeon 6975P-C).", "r²SCAN+rVV10 relaxation in a fixed cell, 9 runs (cell with vacuum): from 40 s (56 atoms, 3 k-points, 5 steps) to 94 s (84 atoms, 6 k-points, 5 steps) on 16 vCPUs (AMD EPYC), summing to 8.7 min.", "r²SCAN+rVV10 single point, 4 runs (28 atoms): from 26 s (4 k-points, cell with vacuum) to 58 s (6 k-points, cell with vacuum) on 4 vCPUs, summing to 2.4 min.", "r²SCAN+rVV10 single point, 14 runs: from 12 s (28 atoms, 24 k-points) to 62 s (84 atoms, 6 k-points, cell with vacuum) on 16 vCPUs (AMD EPYC), summing to 7.2 min.", "r²SCAN+rVV10 single point with band energies, 6 runs: from 12 s (28 atoms, 18 k-points, bands at 1 k-point) to 2.2 min (84 atoms, 6 k-points, bands at 14 k-points, cell with vacuum) on 16 vCPUs (AMD EPYC), summing to 8.9 min.", "r²SCAN+rVV10 single point with band energies (28 atoms, 12 k-points, bands at 1 k-point): 25 s on 4 vCPUs (AMD EPYC).", "HSE06 single point with band energies (28 atoms, 8 k-points, bands at 1 k-point): 24 s on 32 vCPUs (AMD EPYC).", "HSE06 single point, 5 runs (cell with vacuum): from 39 s (28 atoms, 4 k-points) to 1.7 min (56 atoms, 2 k-points) on 16 vCPUs (AMD EPYC), summing to 5.4 min.", "Together these used 12 vCPU-hours.", "These runs were for 5 cuts of its faces together."]}}